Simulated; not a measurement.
{"formula": "CsRbK2Sb2O5", "space_group": "Cm", "property": "band gap", "method": {"name": "HSE06, without phonons or spin–orbit coupling, but for the values that name the coupling", "program": "dft", "known_error": "In our tests on crystals other than halides to which it gave 4 to 6 eV, HSE06 missed 14 measured band gaps by 0.4 eV on average, nearly always too narrow, and 28 edges of absorption by as much, either way."}, "notes": ["HSE06's band edges were sought on its k-mesh, at points where the ground state's bands lie at or near their edges, and where its own levels pointed to a narrower gap. So a place that symmetry doesn't fix is usually taken from those bands, and is only rough.", "The change that spin–orbit coupling makes to the gap is from HSE06 made self-consistent with it.", "Coordinates of k are in the reciprocal axes of the conventional cell."], "values": {"band_gap_eV": 4.01, "gap_type": "indirect", "valence_top_at": "Γ", "conduction_bottom_at": "near k = (0, 0.25, 0.5)", "least_direct_gap_eV": 4.05, "least_direct_gap_at": "Γ", "band_gap_with_spin_orbit_eV": 3.98, "least_direct_gap_with_spin_orbit_eV": 4.04}, "structure": {"cell": {"a": 10.057, "b": 6.654, "c": 7.76, "beta": 98.2}, "sites": [["Cs", "2a", 0, 0, 0], ["Rb", "2a", 0.3271, 0, 0.3627], ["K", "2a", 0.6603, 0, 0.6504], ["K", "2a", 0.9942, 0, 0.5064], ["Sb", "2a", 0.3595, 0, 0.8407], ["Sb", "2a", 0.6577, 0, 0.2005], ["O", "2a", 0.5526, 0, 0.959], ["O", "4b", 0.0789, 0.2804, 0.3083], ["O", "4b", 0.3764, 0.2221, 0.6888]], "relaxed_in": "r²SCAN", "starting_structure": "a calculated one from the Open Quantum Materials Database"}, "ground_state": {"method": "r²SCAN", "program": "dft", "energy_above_hull_meV_per_atom": 18, "band_gap_eV": 3.32, "band_gap_with_spin_orbit_eV": 3.28, "magnetic_order": "none"}, "run_times": {"this_property": ["HSE06 single point with band energies, 2 runs (11 atoms, 18 k-points): 11 s (bands at 6 k-points) and 17 s (bands at 1 k-point) on 16 vCPUs.", "HSE06+SOC single point with band energies (11 atoms, 18 k-points, bands at 1 k-point): 65 s on 16 vCPUs (Intel Xeon).", "Together these used 25 vCPU-minutes."]}}